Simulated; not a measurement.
{"formula": "Re6Se7I4", "space_group": "R3c", "property": "relaxed structure and formation energy", "method": {"name": "r²SCAN+rVV10", "program": "our DFT code"}, "notes": ["A learned potential took the relaxation's first steps, and DFT finished it. No distortion of lower symmetry was looked for, except any that an order of spins or orbitals brings, so the crystal may be unstable against one.", "The values with spin–orbit coupling rest on a further run, with no atom moved. All the others leave it out. In our tests on six compounds, our DFT code and VASP differed by 0.01 eV per atom on average in the coupling's effect on the formation energy.", "The hull is built from a list of measured and predicted phases of these elements, in the same method. Most of those were relaxed by a learned potential and then loosely by DFT, which in a few left the potential's cell as it was.", "In our tests the cohesive energies of 22 transition metals missed by 0.4 eV per atom on average, and a compound carries its elements' errors in proportion.", "A label such as Re1 counts that element's sites, in the structure's order.", "The formation energy is relative to hcp Re, trigonal Se and solid I₂.", "Our list of phases has no other structure of this formula, so none was compared.", "The gap in r²SCAN+rVV10 is typically 20 to 30% too narrow, by our tests.", "With spin–orbit coupling a gap in r²SCAN+rVV10 is usually too narrow, so it needn't be nearer the real one than the gap without."], "caution": "Some of these results are doubtful; see the notes after them.", "values": {"formation_energy_eV_per_atom": -0.427, "energy_above_hull_meV_per_atom": 0, "cohesive_energy_eV_per_atom": 4.7, "band_gap_eV": 1.93, "gap_is_direct": false, "least_direct_gap_eV": 1.95, "density_g_per_cm3": 7.42, "volume_Å3_per_atom": 28.66, "magnetic_order": "none", "formation_energy_with_spin_orbit_eV_per_atom": -0.39, "band_gap_with_spin_orbit_eV": 1.64, "least_direct_gap_with_spin_orbit_eV": 1.64, "dimensions_of_bonding": 3, "is_polar": true, "nearest_neighbours_Å": {"Re–Se": 2.49, "Re–I": 2.78}, "neighbours": {"Re1": "4 Se (1 at 2.51 and 3 at 2.52 Å), 4 Re (2 at 2.61 and 2 at 2.62 Å) and 1 I at 2.81 Å", "Re2": "3 Se (1 at 2.49 and 2 at 2.53 Å), 4 Re (2 at 2.62 and 2 at 2.63 Å) and 2 I at 2.78 and 2.80 Å", "Se1, Se2 and Se3": "3 Re at 2.49 to 2.53 Å", "I1": "3 Re at 2.78 Å", "I2": "2 Re at 2.80 and 2.81 Å (115° apart)"}, "lowest_mixture_of_other_formulas": [{"formula": "Re3Se4I", "space_group": "P2_1/c", "share_of_atoms": 0.706, "formation_energy_eV_per_atom": -0.456, "structure_is_from": "OQMD"}, {"formula": "Re3Se2I5", "space_group": "P1", "share_of_atoms": 0.294, "formation_energy_eV_per_atom": -0.297, "structure_is_by_analogy": true}], "energy_above_that_mixture_meV_per_atom": -17}, "structure": {"cell": {"a": 10.274, "c": 31.978}, "sites": [["Re", "18b", 0.0175, 0.1544, 0], ["Re", "18b", 0.1561, 0.018, 0.5668], ["Se", "6a", 0, 0, 0.4367], ["Se", "18b", 0.0352, 0.3001, 0.0648], ["Se", "18b", 0.0686, 0.3686, 0.169], ["I", "6a", 0, 0, 0.1397], ["I", "18b", 0.0684, 0.3992, 0.9493]], "relaxed_in": "r²SCAN+rVV10", "before_relaxation": {"source": "a guess, made by putting other elements into another crystal's structure, and relaxing or resizing it with learned potentials", "space_group": "R3c", "cell": {"a": 10.656, "c": 32.329}, "sites": [["Re", "18b", 0.0094, 0.1458, 0], ["Re", "18b", 0.1476, 0.0096, 0.566], ["Se", "6a", 0, 0, 0.4372], ["Se", "18b", 0.0193, 0.2835, 0.0642], ["Se", "18b", 0.0689, 0.3837, 0.1688], ["I", "6a", 0, 0, 0.1386], ["I", "18b", 0.0496, 0.3808, 0.9488]]}}, "notes_on_the_results": {"notes": ["Through its 4 Se and 1 I, Re1 shares edges with 4 Re, and a corner with 1 Re (Re–I–Re 115°). Through its 3 Se and 2 I, Re2 shares edges with 4 Re, and a corner with 1 Re (Re–I–Re 115°).", "The relaxed crystal is itself among the listed phases, one built by analogy with a form of Re₆Se₇Br₄.", "No moments survive from a start with parallel spins.", "The band gap is indirect, from the zone-boundary point k = (0, 0.5, 1) to a point near k = (0.25, 0, 0.5). The least direct gap lies at Γ. Here k is in the reciprocal axes of the conventional cell.", "Its band edges weren't searched for again with spin–orbit coupling, so its gap with that may be too wide."], "on_the_method": {"known_error": "On compounds with a large volume per atom in our tests, it missed measured formation enthalpies by 0.06 eV per atom and volumes by 1.7% on average. Its competing phases and elements may have used any of our builds. Put on one zero, their energies agreed within 0.13 meV per atom in nine of ten, but about one magnetic run in fifty ended in another state."}}, "run_times": {"relaxation_and_ground_state": ["The learned potential PET-MAD, first guess at the structure, which DFT may not use (34 atoms): 19 s on 4 vCPUs (AMD EPYC).", "Our DFT code, r²SCAN+rVV10 single point, 2 runs (34 atoms): 16 s (16 k-points, spin-polarised) and 19 s (50 k-points) on 16 vCPUs (AMD EPYC).", "Our DFT code, r²SCAN+rVV10 single point (34 atoms, 2×2×2 k-mesh): 33 s on 4 vCPUs (Intel Xeon).", "Our DFT code, r²SCAN+rVV10 relaxation (34 atoms, 16 k-points, 6 steps): 23 s on 16 vCPUs (AMD EPYC).", "Our DFT code, r²SCAN+rVV10 single point with band energies, 2 runs (34 atoms, 16 k-points): 22 s (bands at 14 k-points) and 55 s (bands at 19 k-points) on 16 vCPUs.", "Our DFT code, r²SCAN+rVV10+SOC single point with band energies (34 atoms, 2×2×2 k-mesh, bands at 9 k-points): 68 s on 16 vCPUs (AMD EPYC).", "Together these used 58 vCPU-minutes."]}}